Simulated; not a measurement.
{"formula": "K3TlPa2Se6", "space_group": "C2/m", "property": "orbital make-up of the electronic states", "method": {"name": "r²SCAN+rVV10, with Löwdin's projections of the states", "program": "our DFT code", "known_error": "In our tests on 61 crystals, our DFT code and VASP agreed within 0.05 eV on a centre and 1 point on a share nine times in ten, but another choice of orbitals often changes a share by 10 to 60% of itself, and typically moves a centre by 0.1 eV, or by 0.3 for an early metal's d and 0.7 for a metal's p."}, "notes": ["Our DFT code projects the states on free atoms' orbitals, made orthogonal by Löwdin's method, and our own script averages over energy, so counts and shares are approximate.", "A shell's centre is the mean energy of the middle 80% of its filled states, over all its element's atoms, and its marks are the means around their 10% and 90% points. Its count includes its share of the bonds, so a formally empty shell has one too.", "Energies are from the valence-band top, and states are counted down to −12 eV, or −17 for K 3p, Tl 6s, Tl 6p, Pa 6d and Se 4p. A shell may have gaps between its marks, so its centre is a mean and needn't be a level. Weight in a distant band can pull a mark far out, and the centre too.", "In reality the 5f states of Pa are much changed by spin–orbit coupling and by correlation, which are left out, so their figures are only a rough guide.", "The shares of the highest filled and the lowest empty state are means over any states that are degenerate with them. Those within 0.3 eV can differ, since a flatter band nearby can outweigh that state.", "The rest of the states lies in shells that aren't named, such as most elements' outer s, or in no orbital, as between the atoms. Most metals' empty p shells aren't projected on, so their neighbours' counts and shares take in part of that weight.", "The d shell of Pa is wide enough to take in part of the neighbours' states, so its weight in the filled states can be too high.", "These states are calculated without spin–orbit coupling, which would split Se 4p and Tl 6p.", "The remaining notes are on the crystal's structure and ground state.", "Few compounds of Pa have been made, so a missing competing phase is likelier than usual.", "A partly filled 5f shell has several states in r²SCAN, and a calculation can end in one that is up to 0.1 eV per atom above the lowest, with another gap and another ranking of the magnetic orders.", "r²SCAN puts the filled 5f levels of protactinium too high and the empty ones too low, so the real gap may be much wider than r²SCAN's.", "With spin–orbit coupling a gap in r²SCAN+rVV10 is usually too narrow, so it needn't be nearer the real one than the gap without.", "r²SCAN+rVV10 can choose the wrong magnetic order, or give one to a crystal that really has none."], "caution": "The crystal's structure or ground state is in some doubt; see the notes after the results.", "structure": {"cell": {"a": 19.376, "b": 4.318, "c": 9.192, "beta": 103.36}, "sites": [["K", "2a", 0, 0, 0], ["K", "4i", 0.3481, 0, 0.6611], ["Tl", "2c", 0, 0, 0.5], ["Pa", "4i", 0.3332, 0, 0.1671], ["Se", "4i", 0.1755, 0, 0.6303], ["Se", "4i", 0.1763, 0, 0.0581], ["Se", "4i", 0.4767, 0, 0.2356]], "relaxed_in": "r²SCAN+rVV10", "starting_structure": "a calculated one from the Alexandria database"}, "values": {"filled_shells": {"K 3p": {"electrons_per_atom": 6.0, "centre_eV": -14.55, "lower_mark_eV": -14.8, "upper_mark_eV": -13.9}, "Tl 6s": {"electrons_per_atom": 1.9, "centre_eV": -4.73, "lower_mark_eV": -5.9, "upper_mark_eV": -1.1}, "Tl 6p": {"electrons_per_atom": 1.0, "centre_eV": null, "lower_mark_eV": null, "upper_mark_eV": -2.1}, "Pa 6d": {"electrons_per_atom": 2.4, "centre_eV": null, "lower_mark_eV": null, "upper_mark_eV": -2.1}, "Pa 5f": {"electrons_per_atom": 1.8, "centre_eV": -0.96, "lower_mark_eV": -2.9, "upper_mark_eV": 0.0}, "Se 4p": {"electrons_per_atom": 4.6, "centre_eV": -2.85, "lower_mark_eV": -4.2, "upper_mark_eV": -1.8}}, "shares_within_0.3_eV_of_the_valence_band_top_percent": {"Pa 5f": 98, "Se 4p": 1}, "shares_within_0.3_eV_of_the_conduction_band_bottom_percent": {"Pa 5f": 78, "Pa 6d": 14, "Se 4p": 4, "Tl 6p": 1, "the rest": 4}, "shares_of_the_highest_filled_state_percent": {"Pa 5f": 98, "Se 4p": 1}, "shares_of_the_lowest_empty_state_percent": {"Pa 5f": 81, "Pa 6d": 13, "Se 4p": 3, "Tl 6p": 1, "the rest": 3}}, "ground_state": {"method": "r²SCAN+rVV10", "program": "our DFT code", "energy_above_hull_meV_per_atom": 35, "magnetic_order": "antiferromagnetic"}, "notes_on_the_results": {"notes": ["Part of Tl 6p lies far down, among the s bands, which pull its lower mark down to −12.6 eV, and can pull its centre too, which comes out at −4.23 eV, so neither is given as a value.", "Part of Pa 6d lies far down, among the s bands, which pull its lower mark down to −13.0 eV, and can pull its centre too, which comes out at −4.55 eV, so neither is given as a value.", "The highest energy at which K 3p holds most of the states is −13.91 eV, and the next band begins 0.20 eV above that.", "The remaining notes are on the crystal's structure and ground state.", "The ground state's moments on protactinium are the spins alone, without the orbital moments that spin–orbit coupling brings. The real moments on protactinium, and their order, may be quite different, or they may vanish.", "The ground state's band edges weren't searched for again with spin–orbit coupling, so its gap with that may be too wide."]}, "run_times": {"this_property": ["Our DFT code, r²SCAN+rVV10 single point with density of states (24 atoms, 48 k-points, 294-point k-mesh for the density of states, spin-polarised): 11 min on 16 vCPUs (Intel Xeon)."]}}